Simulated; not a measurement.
{"formula": "ZrCo3B", "space_group": "Pm-3m", "property": "magnetic moments under pressure", "method": {"name": "r²SCAN, from cells of slightly less and more volume with the shape and atoms relaxed, at 0 K", "program": "dft", "known_error": "In our tests of r²SCAN on three strongly magnetic metals, the net moment's fall with pressure was within 12% of the measured one in two of them, but three times too small in YFe₂, and in 29 crystals whose d ln m/d ln V was 1 or more, another meta-GGA found no magnetic order in half, and typically differed by a factor of two in the rest."}, "notes": ["The remaining notes are on the crystal's structure and ground state.", "r²SCAN puts the magnetic metals Cr, Fe and Co too low in energy beside many of their compounds, so one that has been made can seem unstable, most of all where that element is among its competing phases.", "r²SCAN can give a metal moments that are too large, or that the real one lacks, and can choose the wrong order."], "caution": "The crystal's structure or ground state is in some doubt; see the notes after the results.", "structure": {"cell": {"a": 3.863}, "sites": [["Zr", "1a", 0, 0, 0], ["Co", "3c", 0, 0.5, 0.5], ["B", "1b", 0.5, 0.5, 0.5]], "relaxed_in": "r²SCAN", "starting_structure": "a calculated one from the Alexandria database"}, "values": {"log_moment_slope_with_log_volume": 4.58, "hydrostatic_bulk_modulus_GPa": 185}, "ground_state": {"method": "r²SCAN", "program": "dft", "energy_above_hull_meV_per_atom": 140, "magnetic_order": "antiferromagnetic"}, "notes_on_the_results": {"notes": ["With 2% less and more volume (steps of 0.02 in ln V), and the shape and atoms relaxed, in the same magnetic order, the pressure changes by +3.81 and −3.59 GPa, which is a bulk modulus of 185 GPa.", "The integral of the spin density's size, which is 0.55 μB per atom, changes by −9.80% when squeezed and by +8.52% when stretched, so d ln m/d ln V is 4.58.", "The remaining notes are on the crystal's structure and ground state.", "In its magnetic order, a distortion strains the crystal by up to 2.4%, which is averaged out in the structure that is given."]}, "run_times": {"this_property": ["r²SCAN relaxation in a fixed cell, 7 runs (10 atoms, 9×9×9 k-mesh, spin-polarised, 1 step): 12 to 18 s each on 16 vCPUs (Intel Xeon), summing to 1.8 min."]}}